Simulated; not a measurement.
{"formula": "Ca3IrO6", "space_group": "P2_1/c", "property": "pair of antisites", "of": {"defect": "Ca and Ir on each other's sites", "charge": 0}, "method": {"name": "r²SCAN supercell, relaxed in a fixed cell", "program": "dft", "known_error": "It wasn't checked against measurement; in our tests larger cells changed it by up to 0.52 eV, and may change it by more where the two atoms aren't neighbours or leave their sites."}, "notes": ["Only the neutral defect was calculated, though in a crystal with a gap a charged one may cost less.", "An element's sites are numbered in the order in which the structure lists them.", "The values leave out spin–orbit coupling.", "The remaining notes are on the crystal's structure and ground state.", "The magnetic orders were compared without spin–orbit coupling, which is strong on Ir, and can change which is lowest.", "r²SCAN can choose the wrong magnetic order, or give one to a crystal that really has none."], "caution": "The crystal's structure or ground state is in some doubt; see the notes after the results.", "structure": {"cell": {"a": 5.518, "b": 5.807, "c": 9.688, "beta": 124.67}, "sites": [["Ca", "2a", 0, 0, 0], ["Ca", "4e", 0.2636, 0.0617, 0.7456], ["Ir", "2d", 0.5, 0, 0.5], ["O", "4e", 0.1586, 0.0515, 0.2738], ["O", "4e", 0.2679, 0.6779, 0.0519], ["O", "4e", 0.4003, 0.2235, 0.0694]], "relaxed_in": "r²SCAN", "starting_structure": "a calculated one from the Open Quantum Materials Database"}, "values": {"energy_to_exchange_two_nearby_atoms_eV": null}, "ground_state": {"method": "r²SCAN", "program": "dft", "energy_above_hull_meV_per_atom": 0, "magnetic_order": "antiferromagnetic"}, "notes_on_the_results": {"notes": ["Its energy isn't settled. One Ca lies 6.5 Å away, about as far as the supercell reaches, yet its bond to one O, which is 4.2 Å from the defect, goes from 2.79 to 3.07 Å. So the distortion may be that of the defect and its copies together, and a lone one's may differ. In a supercell of 80 atoms that repeats every 11.0 Å, the calculation gave 4.42 eV for the exchange of Ca2–Ir (3.25 Å). A lone swap's energy in this crystal may be very different, so nothing here counts as a value. A learned potential (PET-OMat) gave DFT its first guess.", "The remaining notes are on the crystal's structure and ground state.", "Without a U, the gap in r²SCAN of a compound with moments on an open d shell can be several times too narrow."]}, "run_times": {"this_property": ["The learned potential PET-OMat, relaxations of a supercell with an antisite pair (80 atoms, 10 defect positions): 1.9 min on 16 vCPUs (AMD EPYC).", "r²SCAN relaxation in a fixed cell, 3 runs (80 atoms, 12 k-points, spin-polarised): from 75 s (6 steps) to 2.7 min (8 steps) on 16 vCPUs, summing to 5.8 min.", "r²SCAN single point, 6 runs (spin-polarised): from 7 s (40 atoms, 24 k-points) to 6.7 min (80 atoms, 48 k-points) on 16 vCPUs, summing to 13 min.", "Together these used 5.4 vCPU-hours.", "Its runs, timed or not, include those on the perfect crystal."]}}